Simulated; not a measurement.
{"formula": "Mg4IrPd3", "space_group": "P4/mmm", "property": "orbital make-up of the electronic states", "method": {"name": "r²SCAN, with Löwdin's projections of the states", "program": "our DFT code", "known_error": "In our tests on 61 crystals, our DFT code and VASP agreed within 0.05 eV on a centre and 1 point on a share nine times in ten, but another choice of orbitals often changes a share by 10 to 60% of itself, and typically moves a centre by 0.1 eV, or by 0.3 for an early metal's d and 0.7 for a metal's p."}, "notes": ["Our DFT code projects the states on free atoms' orbitals, made orthogonal by Löwdin's method, and our own script averages over energy, so counts and shares are approximate.", "A shell's centre is the mean energy of the middle 80% of its filled states, over all its element's atoms, and its marks are the means around their 10% and 90% points. Its count includes its share of the bonds, so a formally empty shell has one too.", "Energies are from the Fermi level, and states are counted down to −12 eV. A shell may have gaps between its marks, so its centre is a mean and needn't be a level. Weight in a distant band can pull a mark far out, and the centre too.", "Densities of states are of both spins, and are converged to about 5%, except beside narrow peaks and in dips. Those at the Fermi level are averaged over about 0.1 eV, so beside a steep edge they take in its tail.", "These states are calculated without spin–orbit coupling, which would split Ir 5d."], "caution": "Some of these results are doubtful; see the notes after them.", "structure": {"cell": {"a": 3.164, "c": 12.309}, "sites": [["Mg", "2g", 0, 0, 0.1189], ["Mg", "2g", 0, 0, 0.3735], ["Ir", "1c", 0.5, 0.5, 0], ["Pd", "1d", 0.5, 0.5, 0.5], ["Pd", "2h", 0.5, 0.5, 0.2493]], "relaxed_in": "r²SCAN", "starting_structure": "a calculated one from the Alexandria database"}, "values": {"filled_shells": {"Ir 5d": {"electrons_per_atom": 8.7, "centre_eV": -2.02, "lower_mark_eV": -3.9, "upper_mark_eV": -0.8}, "Pd 4d": {"electrons_per_atom": 9.6, "centre_eV": -3.2, "lower_mark_eV": -4.4, "upper_mark_eV": -2.0}}, "states_at_the_fermi_level_per_eV_per_atom": 0.27, "mean_states_per_eV_per_atom_in_ranges_from_the_fermi_level": {"−1.5 to 0 eV": 0.53, "−0.3 to 0 eV": 0.29, "0 to 0.3 eV": 0.25, "0 to 1.5 eV": 0.29}, "shares_at_the_fermi_level_percent": {"Pd 4d": 19, "Ir 5d": 12, "the rest": 70}, "states_at_the_fermi_level_per_eV_per_atom_of_its_element": {"Ir 5d": 0.26, "Pd 4d": 0.14}}, "ground_state": {"method": "r²SCAN", "program": "our DFT code", "energy_above_hull_meV_per_atom": 8, "magnetic_order": "none"}, "notes_on_the_results": {"notes": ["Within 1.5 eV of the Fermi level the density of states, per eV and atom and averaged over about 0.1 eV, is highest (0.78) at −0.90 eV. Within 1.5 eV of the Fermi level it is lowest (0.24) at +0.35 eV.", "The rest of the states lies in shells that aren't named, such as most elements' outer s, or in no orbital, as between the atoms. At the Fermi level it is so large that the named shells are a poor description. Most metals' empty p shells aren't projected on, so their neighbours' counts and shares take in part of that weight.", "The remaining notes are on the crystal's structure and ground state.", "The crystal lies 8 meV per atom above another structure of this formula, one built by analogy with a form of Li₃Mg₄Ir, in space group P4/mmm too but with its atoms arranged differently."]}, "run_times": {"this_property": ["Our DFT code, r²SCAN single point with density of states (8 atoms, 363 k-points, 2,646-point k-mesh for the density of states): 12 s on 16 vCPUs (AMD EPYC)."]}}